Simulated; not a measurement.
{"formula": "Cu2ZnSiSeS3", "space_group": "Cm", "property": "band gap's change with temperature", "method": {"name": "the non-adiabatic theory of Allen, Heine and Cardona, with r²SCAN's electrons and harmonic phonons from displaced atoms in a supercell, and a learned potential's thermal expansion", "program": "VASP 6.6.1, with our DFT code for the Born charges, the electronic permittivity and the expansion's effect on the gap; UPET 0.3.1 for the learned potentials; phonopy 4.13.0 to test the phonons; and our own scripts for the force constants, the longest polar waves, Fröhlich's estimate and the expansion", "known_error": "In our tests on tetrahedral group IV, III–V and II–VI semiconductors, 12 slopes near 300 K were typically 12% off measurement, mostly too gentle, and 15 zero-point shifts 40% off (most against the values in Miglio et al., arXiv:2011.12765), mostly too large in size, but other crystals may err far more: in LiH the method missed nearly all of the gap's measured fall from 0 to 300 K."}, "notes": ["Each shift, and each change of the cell, is from the static crystal, whose atoms are at rest. A band edge's shift is positive upward in energy. The edges' wave vectors are the ground state's, and a real or warm crystal may order its valleys otherwise. Excitons, spin–orbit coupling and the phonons' anharmonicity are left out.", "The thermal expansion is by the quasi-harmonic approximation to first order, in the learned potential PET-OMAD, on a structure that the potential relaxed and DFT didn't. Its strains are put on the cell that is given, and DFT gives their effect on the gap.", "Such potentials' expansions are typically 10 to 20% off measurement, and sometimes far more, and they often err on which axis expands more.", "The phonons were calculated in one supercell, of 64 atoms and with one wave vector for its electrons, and interpolated to a mesh of 20×20×16, with a correction for longer polar waves.", "The interpolation has the atoms' dipoles but not their quadrupoles, which overstates the piezoelectric coupling to sound, and can steepen the gap's fall by a few hundredths of a meV/K.", "The real gap of some compounds of Cu widens with warming. If this is such a crystal, even the slope's sign may be wrong. After our tests, and with our DFT code, this method gave PbTe +0.03 meV/K in all and −0.08 at a fixed lattice, against a measured +0.3 to +0.5 (quoted in arXiv:1809.02643).", "Fröhlich's binding, αħω, is what the field of the polar phonons alone would give a carrier at its band edge, and is only for comparison. Its mass is the square of the mean of √m over directions and over the edge's bands, a polar phonon's energy from the edge.", "The gap at 300 K is the ground state's gap plus the shift, so it has that gap's error.", "The remaining notes are on the crystal's structure and ground state.", "r²SCAN puts Cu's and Ag's filled d levels too high, so such a compound's gap is typically 0.6 to 1.1 eV too narrow, and can close."], "structure": {"cell": {"a": 7.52, "b": 7.457, "c": 6.494, "beta": 125}, "sites": [["Cu", "4b", 0, 0.2341, 0], ["Zn", "2a", 0.4942, 0, 0.4802], ["Si", "2a", 0.9834, 0, 0.4815], ["Se", "2a", 0.3543, 0, 0.7406], ["S", "2a", 0.8759, 0, 0.7255], ["S", "4b", 0.3677, 0.2673, 0.2394]], "relaxed_in": "r²SCAN", "starting_structure": "a calculated one from the Open Quantum Materials Database"}, "values": {"slope_at_300_K_meV_per_K": -0.38, "zero_point_shift_meV": -106, "shift_at_300_K_meV": -171, "change_from_0_to_300_K_meV": -65, "band_gap_at_300_K_in_r²SCAN_eV": 1.27, "by_vibrations_at_a_fixed_lattice": {"slope_at_300_K_meV_per_K": -0.25, "zero_point_shift_meV": -75, "shift_at_300_K_meV": -120}, "by_thermal_expansion": {"slope_at_300_K_meV_per_K": -0.12, "zero_point_shift_meV": -31, "shift_at_300_K_meV": -51}, "valence_edge_at_a_fixed_lattice": {"at": "Γ", "slope_at_300_K_meV_per_K": 0.04, "zero_point_shift_meV": 28, "shift_at_300_K_meV": 33}, "conduction_edge_at_a_fixed_lattice": {"at": "Γ", "slope_at_300_K_meV_per_K": -0.21, "zero_point_shift_meV": -47, "shift_at_300_K_meV": -87}, "frohlich_coupling": {"hole": 0.66, "electron": 0.33}, "frohlich_binding_meV": {"hole": 24, "electron": 12}, "frohlich_mass_m_e": {"hole": 0.86, "electron": 0.22}, "mean_electronic_permittivity": 7.1, "mean_static_permittivity": 9.5, "mean_polar_phonon_meV": 36, "mean_phonon_meV": 27, "rms_displacement_along_one_axis_pm": {"Si": {"0 K": 4.7, "300 K": 8.2}, "S": {"0 K": 4.9, "300 K": 8.9}, "Cu": {"0 K": 5.2, "300 K": 12.0}, "Zn": {"0 K": 4.9, "300 K": 10.7}, "Se": {"0 K": 4.1, "300 K": 8.9}}, "volume_change_in_a_learned_potential_percent": {"0 K": 0.6, "300 K": 0.97}, "axes_change_at_300_K_in_a_learned_potential_percent": {"a": 0.36, "b": 0.35, "c": 0.28}}, "ground_state": {"method": "r²SCAN", "program": "our DFT code", "energy_above_hull_meV_per_atom": 10, "band_gap_eV": 1.44, "magnetic_order": "none"}, "notes_on_the_results": {"notes": ["A second learned potential, PET-MAD, gives its own expansion, likewise of a structure that it relaxed, which moves the gap by −32 meV at 0 K and −58 meV at 300 K, with a slope of −0.147 meV/K.", "Halving that mesh moves the shifts at 0 and 300 K by 6 and 0 meV, and the slope by 0.03 meV/K.", "In VASP's runs for the vibrations, the gap between the wave vectors of the ground state's edges is 1.45 eV before any shift."]}, "run_times": {"this_property": ["Our DFT code, r²SCAN single point, 8 runs (8 atoms): from 12 s (245 k-points) to 17 s (147 k-points) on 4 vCPUs (AMD EPYC), summing to 1.8 min.", "Our DFT code, r²SCAN DFPT permittivity and Born charges with their ground state (8 atoms, 147 k-points, further k-points of its own for the field's response): 48 s on 16 vCPUs (AMD EPYC).", "The learned potential PET-OMAD, relaxation, and quasi-harmonic phonons in supercells (8-atom unit cell): 50 s on 4 vCPUs (Intel Xeon).", "Our DFT code, r²SCAN single point with band energies, 10 runs (8 atoms): from 9 s to 12 s (both of those: 75 k-points, bands at 44 k-points) on 4 vCPUs (AMD EPYC), summing to 1.7 min.", "The learned potential PET-MAD, relaxation, and quasi-harmonic phonons in supercells (8-atom unit cell): 1.8 min on 4 vCPUs (Intel Xeon)."]}}